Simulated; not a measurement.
{"material": "amorphous SiO₂/largely crystalline HfO₂ with an oxide layer of 50% Tm and 50% Zr", "family": "dipole layers between amorphous silica and largely crystalline hafnia", "design": {"dopant": "Tm", "codopant": "Zr", "share": 50}, "added_cations_1e14_per_cm2": {"Tm": 3.63, "Zr": 3.63}, "method": "Learned potentials made this structure. NEP89 quenched the two films, and PET-MAD relaxed them, and then, with every mass set to 25 u, melted the middle of the stack at 5000 K, held it at 3200 K for 4.5 ps, cooled it to 1400 K in 9 ps and then to 100 K, and relaxed it. r²SCAN in our DFT code at 500 eV (PAW, Γ point, dipole correction) then relaxed it for up to 12 steps, towards 0.12 eV/Å. Atoms tagged 0 stayed where the potentials put them, and those tagged 2 moved as one body. The undoped stacks' and crystalline oxides' values were calculated beforehand in our DFT code, with the same PAW files. A threshold shift is the vacuum step of a blank, which is the same stack with a layer of HfO₂, less this stack's. The learned potential is poor for open 4f shells, so it melted Lu in place of Tm, and only the DFT relaxation tells the two apart. There Tm is trivalent, with its 4f electrons held in the core, so their levels are left out of the gap.", "check_against_measurements": "This method missed its check: for six elements, differences between mean shifts were 0.32 V off, where 0.25 was allowed and predicting no change gives 0.44. That supports a large change's direction, and not its size. The other quantities are unchecked. No measured shift was compared for Tm. No measured shift was compared for Zr.", "limits": "There is no silicon channel, gate metal or fixed charge, and the layer was put at the interface by hand. The potentials have no explicit long-range electrostatics. PET-MAD's energies favour large dipoles more than r²SCAN's do, so it probably exaggerates differences between layers. The slab's free faces can set its gap. The melt's height is fixed by an assumed volume for each oxide, which the added thickness mostly repeats.", "note": "This is one small glass. Its step scatters from glass to glass by 0.6 to 1.2 V, depending on the layer, so only the mean of many is a prediction. A state's shares are as our DFT code divides it among the atoms, and another division would give other shares.", "caution": "Some of these results are doubtful; see the notes after them.", "zero_of_the_shifts": "The blank only adds HfO₂ to HfO₂, which should shift nothing, yet its vacuum step lies 0.26 ± 0.05 V from that of the stack with no layer, for an unknown cause. So the zero of these shifts is unsure by about that much, and those from the blank were mostly more negative than the measured ones. This layer's mean shift is negative from the blank and positive from the stack with no layer, so the calculation doesn't show which way it moves a threshold.", "threshold_shift_of_all_cells_V": {"mean": -0.135, "standard_error": 0.071, "cells": 128, "mean_from_the_stack_with_no_layer": 0.13}, "r2SCAN": {"vacuum_step_hafnia_less_silica_eV": -2.69, "slab_gap_eV": 3.314, "highest_filled_state_shares": {"Si": 0.03, "O": 0.95, "Hf": 0.0, "Tm": 0.01, "Zr": 0.01}, "lowest_empty_state_shares": {"Si": 0.0, "O": 0.4, "Hf": 0.59, "Tm": 0.0, "Zr": 0.01}, "threshold_shift_V": 1.297, "largest_force_left_eV_per_angstrom": 0.09, "dopants": {"Tm": {"effective_coordination_number": 4.83, "oxygen_bond_angstrom": 2.145, "share_of_its_oxygens_on_Si": 0.67, "share_of_its_oxygens_on_Hf": 0.39}, "Zr": {"effective_coordination_number": 5.11, "oxygen_bond_angstrom": 2.069, "share_of_its_oxygens_on_Si": 0.24, "share_of_its_oxygens_on_Hf": 0.71}}, "Si_O_Si_bridges": 38, "oxygens_on_one_Si": 19, "O_O_bonds": 0}, "structure_from_the_learned_potentials": {"cell_angstrom": [10.5, 10.5, 29.0], "elements": "Si O O O O O O O O O Si Si O Si O O O O O Si O O Si Si Si O O Si O O O O O Si Si Si Si O O O Si O Si O O Si O Si O O O O O O O Si Si O O Si O Si Si O O Si O O O O O Si Hf Hf O Hf Hf O O O Hf O Hf O O O O O O O O O O O Hf Hf O O O O O O O O O O O Hf O O O Hf O Hf Hf O Hf O O Hf O Hf Hf O O Hf O O Hf O O Hf Hf O Hf O O O Hf O Hf O O Hf Tm O O O Tm O O Zr O O Tm O O O O O O Tm Zr Zr Zr O", "tags": "0100100000001111101000011001101000111101010101101010101100100110000111101112121222122222222111221122211212211212121112121222111221112121111212211111111111111111111111", "positions_angstrom": [[1.001, 0.464, 6.188], [0.349, 8.897, 9.879], [0.733, 9.462, 5.561], [10.414, 1.648, 5.847], [0.49, 6.334, 9.727], [9.079, 9.995, 8.525], [3.467, 5.588, 7.4], [7.79, 6.24, 5.2], [2.524, 7.428, 5.575], [0.857, 7.606, 7.513], [3.625, 1.691, 6.652], [9.263, 5.832, 5.783], [0.178, 0.257, 12.7], [2.787, 7.678, 16.388], [8.04, 0.358, 15.206], [9.681, 7.54, 14.618], [8.247, 4.473, 12.112], [1.061, 4.887, 7.75], [2.995, 9.441, 13.174], [0.24, 6.236, 8.143], [2.949, 3.075, 7.138], [9.174, 3.035, 7.88], [0.988, 7.881, 5.91], [8.121, 5.664, 11.045], [5.149, 5.728, 12.463], [4.939, 6.402, 5.252], [7.831, 2.153, 5.822], [0.603, 1.449, 11.696], [6.728, 6.505, 11.623], [4.55, 7.909, 7.332], [4.901, 1.683, 10.189], [6.599, 3.22, 7.88], [0.977, 0.293, 7.794], [2.572, 4.368, 8.013], [8.483, 2.876, 11.81], [0.079, 10.302, 9.076], [0.354, 6.519, 15.104], [7.47, 8.992, 10.402], [10.41, 6.859, 5.19], [5.438, 8.78, 12.126], [3.802, 6.824, 6.367], [7.953, 2.538, 10.274], [9.294, 2.764, 6.256], [7.986, 4.958, 9.57], [5.089, 1.95, 5.984], [6.3, 8.037, 10.976], [2.862, 4.122, 9.541], [7.906, 3.385, 8.857], [2.1, 1.942, 11.895], [3.947, 0.714, 7.885], [6.907, 2.792, 15.525], [9.305, 6.053, 7.407], [0.284, 0.961, 10.152], [6.349, 5.993, 7.362], [5.056, 4.239, 11.997], [7.246, 1.585, 14.469], [7.565, 9.588, 8.856], [6.233, 4.165, 5.425], [3.975, 6.676, 11.84], [6.339, 5.727, 5.755], [6.504, 0.295, 8.63], [4.879, 0.457, 9.194], [0.136, 7.534, 10.753], [2.498, 0.951, 5.74], [7.126, 8.416, 7.837], [6.422, 2.822, 6.293], [9.533, 4.225, 5.53], [10.068, 2.695, 11.894], [5.576, 7.382, 9.657], [5.642, 1.162, 14.273], [4.114, 9.688, 9.979], [5.906, 7.376, 8.067], [1.78, 2.565, 19.642], [8.822, 2.743, 19.672], [6.64, 8.628, 15.018], [8.818, 7.041, 23.381], [5.335, 8.095, 19.651], [1.814, 8.295, 21.797], [3.013, 6.074, 16.65], [1.817, 0.32, 21.991], [3.567, 9.707, 22.28], [5.316, 8.295, 21.799], [4.982, 2.313, 15.974], [0.07, 5.891, 23.805], [3.566, 3.084, 23.752], [8.817, 5.568, 21.995], [0.067, 8.331, 23.753], [5.315, 3.044, 21.795], [7.063, 3.083, 23.751], [7.066, 8.333, 23.756], [3.568, 0.644, 23.805], [5.345, 6.586, 18.099], [1.795, 3.92, 17.996], [7.118, 9.594, 20.132], [3.567, 4.456, 22.28], [0.067, 9.706, 22.283], [3.618, 1.634, 19.581], [3.705, 6.948, 19.987], [0.067, 3.082, 23.75], [7.066, 0.644, 23.81], [1.817, 3.046, 21.796], [6.948, 4.27, 20.074], [7.667, 6.782, 16.721], [3.568, 5.893, 23.808], [3.548, 4.126, 20.142], [8.816, 8.295, 21.799], [5.319, 0.319, 21.991], [1.687, 4.085, 15.78], [10.392, 9.895, 15.811], [5.316, 5.57, 21.992], [1.067, 5.33, 14.28], [7.066, 9.706, 22.285], [8.708, 1.411, 17.955], [1.818, 7.04, 23.379], [5.314, 2.887, 19.606], [1.561, 6.428, 18.959], [7.05, 0.297, 18.439], [8.816, 0.319, 21.996], [1.732, 0.959, 18.003], [5.317, 1.791, 23.379], [0.141, 5.676, 16.482], [8.817, 1.791, 23.38], [5.316, 7.041, 23.381], [7.065, 5.894, 23.805], [3.548, 9.5, 20.057], [3.663, 0.157, 18.072], [5.051, 4.024, 17.933], [0.067, 0.643, 23.806], [1.818, 1.792, 23.379], [0.104, 4.164, 20.169], [8.785, 4.159, 18.199], [8.772, 8.367, 19.679], [7.065, 4.456, 22.28], [8.377, 9.252, 17.814], [0.068, 4.456, 22.28], [3.92, 0.537, 16.109], [0.02, 1.686, 19.786], [5.472, 1.505, 17.871], [8.451, 8.826, 15.789], [1.82, 5.57, 21.989], [0.072, 5.206, 18.445], [3.563, 8.334, 23.751], [8.816, 3.045, 21.797], [1.981, 8.199, 19.716], [3.655, 3.019, 11.044], [9.164, 6.927, 11.226], [1.177, 7.837, 11.968], [5.48, 5.983, 13.984], [5.741, 6.854, 15.799], [0.138, 9.095, 20.029], [2.581, 8.662, 17.708], [10.473, 0.998, 16.95], [7.084, 7.09, 19.891], [0.473, 2.544, 15.861], [4.867, 9.701, 14.271], [5.415, 9.464, 18.157], [7.034, 1.705, 19.896], [7.796, 2.014, 13.003], [4.076, 8.225, 15.633], [1.509, 7.708, 15.385], [9.274, 6.633, 18.911], [0.882, 9.222, 13.751], [3.364, 8.53, 11.461], [3.591, 5.453, 18.576], [7.343, 5.7, 18.435], [3.47, 3.425, 15.415]]}, "structure_after_r2SCAN": {"cell_angstrom": [10.5, 10.5, 29.0], "elements": "Si O O O O O O O O O Si Si O Si O O O O O Si O O Si Si Si O O Si O O O O O Si Si Si Si O O O Si O Si O O Si O Si O O O O O O O Si Si O O Si O Si Si O O Si O O O O O Si Hf Hf O Hf Hf O O O Hf O Hf O O O O O O O O O O O Hf Hf O O O O O O O O O O O Hf O O O Hf O Hf Hf O Hf O O Hf O Hf Hf O O Hf O O Hf O O Hf Hf O Hf O O O Hf O Hf O O Hf Tm O O O Tm O O Zr O O Tm O O O O O O Tm Zr Zr Zr O", "tags": "0100100000001111101000011001101000111101010101101010101100100110000111101112121222122222222111221122211212211212121112121222111221112121111212211111111111111111111111", "positions_angstrom": [[1.001, 0.464, 6.188], [0.349, 8.907, 9.873], [0.733, 9.462, 5.561], [10.414, 1.648, 5.847], [0.52, 6.314, 9.713], [9.079, 9.995, 8.525], [3.467, 5.588, 7.4], [7.79, 6.24, 5.2], [2.524, 7.428, 5.575], [0.857, 7.606, 7.513], [3.625, 1.691, 6.652], [9.263, 5.832, 5.783], [0.12, 0.27, 12.575], [2.975, 7.598, 15.926], [8.225, 0.332, 15.171], [9.865, 7.404, 14.202], [8.372, 4.484, 12.1], [1.061, 4.887, 7.75], [3.1, 9.467, 12.882], [0.24, 6.236, 8.143], [2.949, 3.075, 7.138], [9.174, 3.035, 7.88], [0.988, 7.881, 5.91], [8.208, 5.648, 11.019], [5.324, 5.599, 12.349], [4.939, 6.402, 5.252], [7.831, 2.153, 5.822], [0.657, 1.467, 11.634], [6.814, 6.469, 11.6], [4.55, 7.909, 7.332], [4.869, 1.538, 10.26], [6.599, 3.22, 7.88], [0.977, 0.293, 7.794], [2.572, 4.368, 8.013], [8.626, 2.903, 11.741], [0.082, 10.308, 9.06], [0.562, 6.375, 14.59], [7.525, 8.955, 10.381], [10.41, 6.859, 5.19], [5.485, 8.722, 12.018], [3.802, 6.824, 6.367], [7.994, 2.535, 10.262], [9.294, 2.764, 6.256], [8.02, 4.956, 9.555], [5.089, 1.95, 5.984], [6.384, 7.972, 10.931], [2.867, 4.118, 9.541], [7.906, 3.385, 8.857], [2.153, 1.901, 11.962], [3.947, 0.714, 7.885], [7.112, 2.788, 15.4], [9.305, 6.053, 7.407], [0.367, 0.984, 10.095], [6.349, 5.993, 7.362], [5.313, 4.167, 11.732], [7.49, 1.568, 14.379], [7.565, 9.588, 8.856], [6.233, 4.165, 5.425], [4.1, 6.554, 11.874], [6.339, 5.727, 5.755], [6.504, 0.295, 8.63], [4.878, 0.397, 9.171], [0.174, 7.528, 10.703], [2.498, 0.951, 5.74], [7.126, 8.416, 7.837], [6.422, 2.822, 6.293], [9.533, 4.225, 5.53], [10.218, 2.791, 11.749], [5.603, 7.313, 9.659], [5.913, 1.17, 14.058], [4.154, 9.556, 9.848], [5.906, 7.376, 8.067], [1.985, 2.431, 19.146], [9.026, 2.64, 19.188], [6.839, 8.613, 14.619], [9.069, 6.906, 22.892], [5.603, 7.95, 19.173], [2.065, 8.16, 21.308], [3.323, 6.037, 16.214], [2.068, 0.186, 21.502], [3.818, 9.572, 21.791], [5.568, 8.16, 21.31], [5.135, 2.351, 15.659], [0.321, 5.756, 23.316], [3.818, 2.949, 23.263], [9.068, 5.434, 21.506], [0.318, 8.196, 23.264], [5.566, 2.91, 21.306], [7.314, 2.948, 23.262], [7.317, 8.199, 23.267], [3.819, 0.509, 23.316], [5.65, 6.354, 17.695], [2.017, 3.786, 17.477], [7.348, 9.471, 19.651], [3.818, 4.321, 21.791], [0.318, 9.571, 21.794], [3.825, 1.499, 19.161], [3.952, 6.834, 19.484], [0.319, 2.948, 23.261], [7.317, 0.509, 23.321], [2.068, 2.911, 21.306], [7.179, 4.144, 19.554], [7.926, 6.801, 16.308], [3.819, 5.758, 23.319], [3.793, 4.006, 19.673], [9.067, 8.161, 21.31], [5.57, 0.185, 21.502], [1.797, 3.876, 15.234], [10.594, 9.694, 15.482], [5.567, 5.435, 21.503], [1.226, 5.169, 13.754], [7.318, 9.571, 21.796], [8.918, 1.342, 17.565], [2.07, 6.906, 22.89], [5.518, 2.728, 19.131], [1.818, 6.298, 18.494], [7.279, 0.18, 17.945], [9.067, 0.184, 21.507], [1.935, 0.839, 17.594], [5.569, 1.656, 22.89], [0.401, 5.525, 15.985], [9.068, 1.657, 22.891], [5.568, 6.906, 22.892], [7.316, 5.76, 23.316], [3.804, 9.361, 19.584], [3.865, 0.043, 17.626], [5.111, 3.779, 17.401], [0.319, 0.509, 23.317], [2.069, 1.658, 22.89], [0.364, 4.041, 19.681], [9.056, 4.065, 17.716], [9.035, 8.261, 19.208], [7.317, 4.322, 21.791], [8.664, 9.171, 17.412], [0.319, 4.322, 21.791], [4.05, 0.541, 15.708], [0.226, 1.566, 19.337], [5.657, 1.33, 17.473], [8.641, 8.64, 15.403], [2.071, 5.436, 21.5], [0.35, 5.082, 17.952], [3.814, 8.2, 23.262], [9.067, 2.91, 21.308], [2.228, 8.074, 19.236], [3.696, 3.001, 11.033], [9.21, 6.94, 11.196], [1.29, 7.76, 11.859], [5.678, 5.67, 13.888], [5.91, 6.874, 15.484], [0.396, 8.981, 19.577], [2.735, 8.581, 17.238], [10.631, 0.825, 16.562], [7.373, 6.976, 19.447], [0.623, 2.326, 15.414], [5.007, 9.766, 13.929], [5.648, 9.276, 17.648], [7.246, 1.576, 19.436], [8.085, 1.981, 12.945], [4.244, 8.218, 15.197], [1.716, 7.546, 14.915], [9.569, 6.533, 18.436], [1.047, 9.256, 13.502], [3.446, 8.367, 11.293], [3.804, 5.315, 18.091], [7.67, 5.607, 17.989], [3.609, 3.338, 14.897]]}, "notes_on_the_results": {"known_limit": "Where our DFT code holds a lanthanide's 4f shell in the core, it uses pslibrary's PAW files with an added f projector. That projector was set by agreement with VASP, so a repeat in VASP isn't wholly independent. "}, "run_times": ["melt and quench of 2 cells with the learned potential PET-MAD, 64 runs (166 atoms): 2,627 to 6,850 s each on 4 vCPUs (AMD EPYC, Intel Xeon).", "r²SCAN relaxation in our DFT code, 128 runs (166 atoms): 137 to 1,995 s each on 16 vCPUs (AMD EPYC, Intel Xeon).", "HSE06 single point in our DFT code, 4 runs (166 atoms): 693 to 1,357 s each on 16 vCPUs (AMD EPYC, Intel Xeon)."]}